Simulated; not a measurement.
{"formula": "NiSi", "space_group": "P2_13", "property": "surface energy and work function", "of": {"face": "(1 0 0)", "termination": "NiSi, with NiSi at 0.88 Å beneath it as cut"}, "method": {"name": "r²SCAN on a slab", "program": "dft", "known_error": "In our r²SCAN tests, work functions were 0.2 eV too low on average and up to 0.7 (37 faces of 16 crystals), and five elements' mean surface energies within 21% of measurement; compounds' are untested."}, "notes": ["The slab has no spin, so any moment that Ni would take up at the face is left out.", "The surface stress is rough: in our test on one face of a metal, it went from 0.8 to 1.9 N/m with the mesh and the thickness.", "The cut breaks 30.1 Ni–Si (2.33 to 2.42 Å) and 20.1 Ni–Ni (2.75 Å) bonds per nm², for the two new faces together.", "The slab is bare and stoichiometric. A learned potential (PET-OMat) chose its cut and starting positions, from which r²SCAN relaxed it. A reconstruction may have been missed, and no other thickness was tried.", "The remaining notes are on the crystal's structure and ground state.", "The measured crystal that matches it was made under high pressure, and may be only metastable at normal pressure.", "A real form can lie above another if it is made at high pressure or temperature. DFT can also misrank two forms, as r²SCAN puts rutile above anatase, and hcp Co above bcc."], "structure": {"cell": {"a": 4.464}, "sites": [["Ni", "4a", 0.1013, 0.1013, 0.1013], ["Si", "4a", 0.4031, 0.4031, 0.4031]], "relaxed_in": "r²SCAN", "starting_structure": "a measured one from the Crystallography Open Database", "slab": {"atoms": 24, "thickness_A": 13.4, "surface_cell": {"a": 4.46, "b": 4.46, "gamma": 90.0}}}, "values": {"surface_energy_J_per_m2": 0.86, "work_function_eV": 4.74, "tensile_surface_stress_averaged_over_directions_N_per_m": 4.8, "outer_atoms_move_out_from_slab_middle_A": {"Si": 0.02, "Ni": -0.23}}, "measured": ["Measured on NiSi (Pnma): work function 4.84 eV.", "Measured on NiSi (Pnma): work function 4.82 eV."], "ground_state": {"method": "r²SCAN", "program": "dft", "energy_above_hull_meV_per_atom": 108, "magnetic_order": "none"}, "notes_on_the_results": {"notes": ["The remaining notes are on the crystal's structure and ground state.", "The crystal lies 108 meV per atom above another structure of this formula, a measured one (COD 2300558) in space group Pnma."]}, "run_times": {"this_property": ["The learned potential PET-OMat, first guess at the structure, which DFT may not use (8 atoms): 9 s on 4 vCPUs (AMD EPYC).", "The learned potential PET-OMat, screening and relaxations of candidate slabs, 3 runs (at most 112 atoms): from 48 s (1 face) to 2.8 min (8 faces) on 16 vCPUs, summing to 4.5 min.", "r²SCAN relaxation in a fixed cell, 3 runs (cell with vacuum): from 23 s (32 atoms, 36 k-points, 5 steps) to 61 s (32 atoms, 54 k-points, 5 steps) on 16 vCPUs (AMD EPYC), summing to 2.0 min.", "r²SCAN single point, 3 runs (cell with vacuum): from 32 s (32 atoms, 81 k-points) to 67 s (32 atoms, 117 k-points) on 16 vCPUs (AMD EPYC), summing to 2.3 min.", "r²SCAN single point, 3 runs (8 atoms): from 49 s (2,535 k-points) to 2.0 min (2,106 k-points) on 4 vCPUs (AMD EPYC), summing to 4.2 min.", "Together these used 2.6 vCPU-hours.", "These runs were for 3 cuts of its faces together."]}}